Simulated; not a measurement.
{"formula": "AgZn8Ga5", "space_group": "I-4", "property": "optical response and colour of a metal", "method": {"name": "r²SCAN", "program": "dft", "known_error": "In our tests on 21 metals, its reflectance near 633 nm missed the measured one by 4 percentage points in the median, but by 19 to 28 in copper, TiN and AuAl₂, and in an earlier test by 38 in VN."}, "notes": ["The spectrum is that of independent particles, without local fields or spin–orbit coupling. The free electrons' damping isn't calculated, but taken as 0.1 eV. The transitions between bands are smeared by 0.1 eV, and their lifetimes, which would smooth peaks and dips, are left out.", "A reflectance is a flat surface's at normal incidence, and the colour is that of its mirror reflection in daylight. They and ε are means over polarisations. The film is free-standing and has that mean ε, and the sunlight is AM1.5G. The sphere is far smaller than the wavelength, and a value for a range is a mean over photon energy.", "The lowest plasmon is taken as the first energy at which ε₁ rises through zero with an ε₂ under 2, or under 5 if that zero is sharp. The strongest peak of energy loss can lie far higher. Over 8 eV ε₁ often grazes zero, so the plasmon can be many eV wide, and another zero could have counted. Its energy hasn't been tested against measurement."], "caution": "The crystal's structure or ground state is in some doubt; see the notes after the results.", "structure": {"cell": {"a": 7.335, "c": 8.799}, "sites": [["Ag", "2a", 0, 0, 0], ["Zn", "8g", 0.0512, 0.3136, 0.8421], ["Zn", "8g", 0.0992, 0.1384, 0.3352], ["Ga", "2c", 0, 0.5, 0.25], ["Ga", "8g", 0.2701, 0.2054, 0.589]], "relaxed_in": "r²SCAN", "starting_structure": "a calculated one from the Alexandria database"}, "values": {"unscreened_plasma_energy_of_free_electrons_eV": 4.42, "least_unscreened_plasma_energy_over_polarisations_eV": 4.31, "polarisation_of_plasmon_and_onset": "none, as they are those of the mean ε", "lowest_plasmon_eV": 12.82, "interband_onset_eV": null, "reflectance_percent": {"450 nm": 78, "550 nm": 78, "633 nm": 78, "650 nm": 78}, "permittivity_at_633_nm": {"ε1": -30, "ε2": 36}, "interband_ε2": {"0.5 eV": 141, "0.75 eV": 103, "1 eV": 90, "1.25 eV": 74, "1.5 eV": 65, "2 eV": 34, "3 eV": 13, "5 eV": 3.0}, "plasmonic_quality_−ε1/ε2_at_633_nm": 0.84, "colour_CIELAB": {"L*": 91, "a*": 0, "b*": 0, "C*": 0}, "sunlight_absorbed_by_an_opaque_piece_percent": 23, "daylight_through_a_10_nm_film_percent": 11, "width_of_hyperbolic_range_eV": 0.0, "absorption_of_a_small_sphere_in_water_um2_per_um3": {"400 to 700 nm": 6.9, "700 to 1350 nm": 1.9}, "mean_interband_ε2_from_800_to_2500_nm": 91}, "ground_state": {"method": "r²SCAN", "program": "dft", "energy_above_hull_meV_per_atom": 92, "magnetic_order": "none"}, "notes_on_the_results": {"notes": ["The free electrons' plasma energy is 4.42 eV (4.5 across c and 4.3 along c). With the transitions between bands, the lowest plasmon lies at 12.82 eV, where the mean ε₁ rises through zero and ε₂, with the free electrons' part, is 0.56.", "The mean ε₂ of the transitions between bands is already over 1 at 0.3 eV, the lowest energy that is looked at, so no onset is given. A clear window, in which it stays under 1 just above the plasmon, is looked for only where the plasmon lies under 5 eV.", "At 633 nm, depending on the polarisation, it reflects 78% across c and 80% along c, a contrast of 2 points.", "The absorption of a small sphere of it in water has no strong, clear peak between 0.5 and 5 eV, but rises to 88 μm² per μm³ by 5 eV. The sphere's plasmon needs ε₁ near −3.5 and a small ε₂.", "The remaining notes are on the crystal's structure and ground state.", "The crystal's relaxation moved far from the starting structure."]}, "run_times": {"this_property": ["r²SCAN single point with independent-particle optics (14 atoms, 288 k-points, 144-point k-mesh for the optics, 162 bands, k·p interpolation between the k-points): 5.3 min on 4 vCPUs (Intel Xeon)."]}}